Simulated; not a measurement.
{"formula": "TmOI", "space_group": "P4/nmm", "property": "point defect", "of": {"defect": "Cl on O's site"}, "method": {"name": "HSE06 supercell at one k-point, with the atoms held where r²SCAN+rVV10 left them after a search in PBEsol, and corrected for its size", "program": "VASP 6.6.1, with our DFT code for the band gap and the permittivities, and pydefect 0.10.1 for the correction"}, "notes": ["Charges from +1 to −1 were calculated, in a supercell of 48 atoms whose images lie 10.9 Å apart. There, at one mean-value k-point, away from Γ, VASP relaxed eight defect structures with PBEsol, and then, with r²SCAN+rVV10, the best at each charge that the defect held. A relaxation stops, often at its first step in the second functional, once it is predicted to gain under 4 meV more in the first or 8 meV in the second, and that gain is counted. One that runs out of steps may have up to 50 meV left. The size correction (after Kumagai and Oba) uses a static permittivity of 5.8 to 15.6 by axis.", "Only the nearest neighbours are listed, so longer bonds may be left out.", "The remaining notes are on the crystal's structure and ground state.", "Tm is calculated as trivalent, with its 4f electrons held in the core, so their moment and levels are left out. Its PAW file is pslibrary's, regenerated with an added f projector that was set by agreement with VASP.", "Tm's empty 4f level may really lie below the conduction band, and narrow the gap.", "The gap in r²SCAN+rVV10 is usually too narrow, unless a real 4f level lies inside it.", "With spin–orbit coupling a gap in r²SCAN+rVV10 is usually too narrow, so it needn't be nearer the real one than the gap without.", "The ground state's values with spin–orbit coupling are our DFT code's without it, plus the changes that VASP finds in r²SCAN, since our DFT code can't add it with our PAW files that hold 4f electrons in the core."], "caution": "Some of these results are doubtful; see the notes after them.", "structure": {"origin_choice": 2, "cell": {"a": 3.85, "c": 9.156}, "sites": [["Tm", "2c", 0.25, 0.25, 0.1155], ["O", "2a", 0.75, 0.25, 0], ["I", "2c", 0.25, 0.25, 0.6786]], "relaxed_in": "r²SCAN+rVV10", "starting_structure": "a measured one from the Crystallography Open Database"}, "values": {"host_band_gap_eV": 4.27, "stable_charges": [1, 0], "further_charges_may_be_stable": true, "transition_levels": [{"charges": "+1/0", "above_valence_band_eV": null, "below_conduction_band_eV": null}]}, "ground_state": {"method": "r²SCAN+rVV10", "program": "our DFT code", "energy_above_hull_meV_per_atom": 0, "magnetic_order_without_4f_moments": "none"}, "notes_on_the_results": {"notes": ["VASP then ran HSE06 on two of the defect's structures and on the perfect cell, with the atoms held. Those are the states that were stable in r²SCAN or might become so, and the hybrid hasn't tested any other charge. The valence-band top is the perfect cell's highest level, moved by r²SCAN's step from its k-point to the true top, and the gap of 4.3 eV is HSE06's by our DFT code. These values leave out spin–orbit coupling, which narrows the ground state's gap by 0.22 eV. The 4f electrons of Tm are held in the core, so any band edge, level or trapping that they would bring is left out.", "As the Fermi level rises through the gap, the defect's charge goes from +1 to 0. (+1/0) isn't settled: at a charge of 0, no state was found that holds its electron, but with a calculated band mass of 5.1 free-electron masses that would be bound too tightly for a hydrogen-like model. It isn't known whether the defect can turn negative.", "Counting from the valence-band top, the study from r²SCAN+rVV10's energies, in the same gap, has (+1/0) not settled.", "At a charge of +1, it has 4 Tm at 2.51 Å and 4 O at 2.73 Å, where O had 4 Tm at 2.20 Å and 4 O at 2.72 Å.", "In HSE06 some of the charge is in a band at a charge of 0, so that state is left out.", "At a charge of −1 the extra electrons spread widely from each of the search's usual starting structures that settled in PBEsol, whose conduction band lies too low. So three distorted starting structures were relaxed again at a k-point where that band lies 0.36 eV higher. None gave a settled structure with those electrons localised in the gap. A DX centre isn't ruled out.", "These further numbers aren't settled. A state at a charge of 0 isn't counted, since some of the charge is in a band. If it is counted, then by HSE06's own states, at +1 and 0, (+1/0) lies 0.23 eV below the conduction-band bottom. The energy of so spread an electron depends on the cell. At its one k-point, the perfect crystal's lowest empty level lies 0.14 eV above the conduction-band bottom, and the electron gains up to 0.12 eV by exchange with itself.", "HSE06 often makes so wide a gap too narrow, by a few tenths of an eV or, in the widest, by over 2 eV, so levels may lie further from one edge or both than is given, and one just inside the true gap may be missed.", "The remaining notes are on the crystal's structure and ground state.", "Learned potentials relaxed some other structures of this formula and put them higher, and DFT didn't calculate them, so one may still be lower.", "The ground state's band edges weren't searched for again with spin–orbit coupling, so its gap with that may be too wide."], "on_the_method": {"known_error": "Twenty donors' levels were 0.13 eV from measured ones on average, but the eight deeper than 0.1 eV were 0.3 off and the worst 1.2."}}, "run_times": {"this_property": ["Our DFT code, r²SCAN single point, 2 runs (6 atoms): 8 s (294 k-points) and 10 s (72 k-points) on 4 vCPUs (Intel Xeon).", "Our DFT code, r²SCAN single point with band energies, 3 runs (6 atoms): from 6 s (72 k-points, bands at 13 k-points) to 8 s (72 k-points, bands at 65 k-points) on 4 vCPUs (Intel Xeon), summing to 20 s.", "Our DFT code, HSE06 single point with band energies (6 atoms, 36 k-points, bands at 1 k-point): 10 s on 16 vCPUs (AMD EPYC).", "Our DFT code, r²SCAN DFPT Γ-point phonons, permittivity and Born charges with their ground state (6 atoms, 72 k-points, 480-point k-mesh for the field's response in a reduced basis, 1,536-point k-mesh for the sum of the electric susceptibility): 11 min on 4 vCPUs (Intel Xeon).", "pydefect, finite-size charge corrections, 9 runs: 1 to 2 s each on 4 vCPUs, summing to 15 s.", "Its runs, timed or not, include those on the perfect crystal, and the semilocal search for the defect's structures."]}}